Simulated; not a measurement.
{"formula": "Ce4ZnSe3", "space_group": "Pm-3m", "property": "magnetic ground state among collinear orders", "method": {"name": "r²SCAN+rVV10", "program": "dft", "known_error": "On compounds of Ce, Yb and the actinides in our tests, it told rightly whether a magnet has a net moment or is an antiferromagnet in 29 of 41, and gave moments to 30 of 43 that have no magnetic order. Its competing phases and elements may have used any of our builds. Put on one zero, their energies agreed within 0.13 meV per atom in nine of ten, but about one magnetic run in fifty ended in another state."}, "notes": ["The moments are spins alone, and a site's is that within a sphere whose radius is about 0.4 of its atom's shortest bond.", "A label such as Ce1 counts that element's sites, in the structure's order.", "r²SCAN leaves the 4f electron of trivalent Ce at the Fermi level, which can make an insulator a metal. A partly filled 4f shell has several states in r²SCAN, and a calculation can end in one that is up to 0.1 eV per atom above the lowest.", "r²SCAN+rVV10 can give a metal moments that are too large, or that the real one lacks, and can choose the wrong order.", "The moment on Ce is the spin alone, without the orbital moment, which opposes the spin and is usually larger."], "caution": "Some of these results are doubtful; see the notes after them.", "structure": {"cell": {"a": 6.03}, "sites": [["Ce", "1a", 0, 0, 0], ["Ce", "3c", 0, 0.5, 0.5], ["Zn", "1b", 0.5, 0.5, 0.5], ["Se", "3d", 0.5, 0, 0]], "relaxed_in": "r²SCAN+rVV10", "starting_structure": "a calculated one from the Open Quantum Materials Database"}, "values": {"magnetic_order": "ferrimagnetic", "kind_of_order_is_decided_in_this_method": false, "net_moment_μB_per_formula_unit": 2.31, "magnetisation_T": 0.12, "site_moments_μB": {"Ce1": -1.07, "Ce2": 1.01, "Zn": 0.04}, "list_of_orders": [{"order": "spins opposed in half of the Ce1–Ce2 pairs at 4.26 Å, half of the Ce2–Ce2 pairs at 4.26 Å, all of the Ce1–Ce1 pairs at 6.03 Å and all of the bridged Ce2–Ce2 pairs at 6.03 Å", "energy_meV_per_magnetic_atom": -4.8}, {"order": "the ground state's order (spins opposed in all of the Ce1–Ce2 pairs at 4.26 Å, none of the Ce2–Ce2 pairs at 4.26 Å, none of the Ce1–Ce1 pairs at 6.03 Å and none of the bridged Ce2–Ce2 pairs at 6.03 Å)", "energy_meV_per_magnetic_atom": -4.3}, {"order": "parallel spins", "energy_meV_per_magnetic_atom": 0}]}, "ground_state": {"method": "r²SCAN+rVV10", "program": "dft", "energy_above_hull_meV_per_atom": 39}, "notes_on_the_results": {"notes": ["By their coarse meshes of k-points, the list's energies can be several meV off.", "The polarisation is averaged over about 0.1 eV, and is negative since it favours the minority spin.", "The magnetic order is undecided, since the lowest states are too close to rank with confidence. One of them has opposed spins and no net moment, and the values are for another. Spins are opposed in all of the Ce1–Ce2 pairs at 4.26 Å and in none of the Ce2–Ce2 pairs at 4.26 Å. The pairs that Se bridges at over 140° are Ce–Se–Ce at 6.03 Å (180°), all parallel.", "This is the lowest state found from ten collinear starts. The list's distances and energies, per Ce, are from rougher runs with fewer k-points, on the structure relaxed from parallel spins. With the full k-points, and relaxed only where that promised a gain, this state lies 95 meV per Ce below parallel spins. Relaxing this order promised next to no gain, so its structure is the one to which the parallel start relaxed. The order that is lowest in the list ends 0.4 meV per Ce above this one. The list leaves out further states, from +6.5 up.", "In our runs on such 4f spins, the parallel order and the best opposed one mostly lie within a few meV, so a difference this large probably comes from another filling of the 4f orbitals. So the order is in doubt."]}}